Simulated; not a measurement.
{"formula": "Pb0.5La0.5Se", "space_group": "Fm-3m", "property": "random alloy", "of": {"alloy": "Pb1-xLaxSe", "x": 0.5}, "method": {"name": "r²SCAN+rVV10 on a special quasirandom cell of 60 atoms, at 0 K and without the entropy of mixing", "program": "The DFT code, and icet 4.0 for the arrangement", "known_error": "We have no test on such alloys, and in our tests on eight alloys of two metals, the mixing energy missed the measured or fitted one by 17 meV per atom on average, and by 48 in Cu–Au."}, "notes": ["Pb and La differ by an odd number of valence electrons. The cell has no spin and no defect to compensate that, where a real alloy may trap or compensate its carriers.", "Neither end member was found to have moments, and the cell was calculated without spin.", "The distances are means over each shared site's 6 nearest atoms in the structure that is given, and leave out any bond that the cell has formed since.", "The formation energy is relative to double hcp La, fcc Pb and trigonal Se.", "Our list of phases has no other structure of this formula, so none was compared."], "caution": "Some of these results are doubtful; see the notes after them.", "values": {"mixing_energy_meV_per_atom": 35.7, "interaction_parameter_eV_per_shared_site": 0.286, "formation_energy_eV_per_atom": -1.436, "density_g_per_cm3": 6.98, "volume_Å3_per_atom": 29.99, "volume_above_vegards_law_percent": 5.2, "mean_lengths_of_the_given_structures_bonds_Å": {"Pb–Se": 3.24, "La–Se": 3.08}}, "structure": {"cell": {"a": 6.215}, "sites": [[{"Pb": 0.5, "La": 0.5}, "4a", 0, 0, 0], ["Se", "4b", 0.5, 0.5, 0.5]], "relaxed_in": "r²SCAN+rVV10", "starting_structure": "one between the relaxed PbSe and LaSe, both begun in the structure of PbSe, which is a measured one from the Crystallography Open Database"}, "ground_state": {"method": "r²SCAN+rVV10", "program": "dft", "energy_above_hull_meV_per_atom": 204}, "notes_on_the_results": {"notes": ["The cell didn't keep the structure that is given, since its atoms moved up to 1.4 Å from their sites, so its values are those of a distorted form.", "The cell has no gap in r²SCAN+rVV10, so HSE06 wasn't run.", "Among measured and predicted phases the hull is of La2Se3 (Pnma), PbSe (Fm-3m) and Pb, and lies 168 meV per atom below the end members in this structure, from which the mixing energy is taken.", "The mixing energy takes the end members on the cell's own k-points, and would be 36.2 meV per atom with them on their usual meshes. In our tests on small cells of metals, the k-points left errors of up to 4 meV per atom in the mixing energy.", "The structure is the supercell's average, in PbSe's symmetry, and the atoms lie up to 1.43 Å from its sites. A learned potential took the relaxation's first steps, and DFT finished it."]}, "run_times": {"this_property": ["r²SCAN+rVV10 single point, 10 runs (2 atoms): from 3 s (6×6×6 k-mesh, spin-polarised) to 20 s (1,920 k-points) on 4 vCPUs (AMD EPYC), summing to 73 s.", "r²SCAN+rVV10 single point (60 atoms, 4×4×4 k-mesh): 6.1 min on 16 vCPUs (AMD EPYC).", "r²SCAN+rVV10 relaxation, 6 runs (2 atoms): from 7 s (9×9×9 k-mesh, 2 steps) to 13 s (7×7×7 k-mesh, spin-polarised, 8 steps) on 4 vCPUs (AMD EPYC), summing to 57 s.", "r²SCAN+rVV10 relaxation (60 atoms, 3×3×3 k-mesh, 2 steps): 2.9 min on 16 vCPUs (AMD EPYC).", "r²SCAN+rVV10 single point with band energies, 3 runs (2 atoms): from 3 s (7×7×7 k-mesh, bands at 73 k-points) to 6 s (9×9×9 k-mesh, bands at 132 k-points) on 4 vCPUs, summing to 12 s.", "r²SCAN+rVV10+SOC single point with band energies (2 atoms, 6×6×6 k-mesh, bands at 6 k-points): 4 s on 4 vCPUs (AMD EPYC 9R45).", "The learned potential PET-MAD, first guess at the structure, which DFT may not use (2 atoms): 12 s on 4 vCPUs (AMD EPYC).", "The learned potential PET-MAD, relaxations of the shaken end members, with the choice of their supercell (60 atoms): 30 s on 4 vCPUs (AMD EPYC).", "icet and the learned potential PET-MAD, search for a special quasirandom structure, and its relaxation to start DFT from (60 atoms): 70 s on 4 vCPUs (AMD EPYC).", "r²SCAN+rVV10 relaxation, unconverged, 6 runs (60 atoms, 3×3×3 k-mesh): from 7.5 min to 9.6 min (both of those: 6 steps) on 16 vCPUs (AMD EPYC), summing to 52 min.", "Together these used 17 vCPU-hours.", "Of these, the runs added for a random alloy's supercell (methods run: r²SCAN+rVV10, a learned potential) used 17 vCPU-hours.", "A calculation may also rest on runs that weren't added for it.", "Its runs, timed or not, include those on its pure end members."]}}